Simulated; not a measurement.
{"formula": "LaAgAl2", "space_group": "R-3m", "property": "electric field gradients and quadrupole couplings", "method": {"name": "r²SCAN", "program": "dft", "known_error": "In our tests on 74 crystals, 83 quadrupole couplings of various elements lay typically 10% from the measured ones, and within 25% four times in five, though small ones can be far off."}, "notes": ["The gradients are for atoms at rest. Vzz is the tensor's principal value of largest size. A coupling is the size of eQVzz/h, for the isotope's tabulated quadrupole moment Q (Stone, IAEA, INDC(NDS)-0833, 2021). A site's number counts its element's sites in the structure's order."], "caution": "Some of these results are doubtful; see the notes after them.", "values": {"sites": {"La1": {"Vzz_1e21_V_per_m2": 8.51, "asymmetry": 0.0, "isotope": "139La", "quadrupole_coupling_size_MHz": 42.4, "highest_NQR_line_MHz": 9.09}, "La2": {"Vzz_1e21_V_per_m2": -1.32, "asymmetry": 0.0, "isotope": "139La", "quadrupole_coupling_size_MHz": 6.59, "highest_NQR_line_MHz": 1.41}, "Ag1": {"Vzz_1e21_V_per_m2": -0.37, "asymmetry": 0.0}, "Ag2": {"Vzz_1e21_V_per_m2": -5.96, "asymmetry": 0.0}, "Al": {"Vzz_1e21_V_per_m2": 1.27, "asymmetry": 0.06, "Vzz_axis": "at 67° to its shortest bond (to Ag)", "isotope": "27Al", "quadrupole_coupling_size_MHz": 4.49, "highest_NQR_line_MHz": 1.34}}}, "structure": {"cell": {"a": 5.7, "c": 27.177}, "sites": [["La", "3a", 0, 0, 0], ["La", "6c", 0, 0, 0.1426], ["Ag", "3b", 0, 0, 0.5], ["Ag", "6c", 0, 0, 0.3354], ["Al", "18h", 0.1642, 0.8358, 0.2521]], "relaxed_in": "r²SCAN", "starting_structure": "a guess, made by putting other elements into another crystal's structure, and relaxing or resizing it with learned potentials"}, "ground_state": {"method": "r²SCAN", "program": "dft", "energy_above_hull_meV_per_atom": 17, "magnetic_order": "none"}, "notes_on_the_results": {"notes": ["Among the atoms of Al, Vzz lies along 3 different directions.", "By Löwdin's projections, Al's p orbital along the axis of Vzz holds 0.71 electrons, and the two across it 0.84 each on average. These counts move charge from anions to cations, so they compare only between sites with like neighbours, and to about 0.03 electron. In our tests an imbalance of under 0.2 electron followed the gradient poorly.", "At La1, La2, Ag1 and Ag2, a coarser mesh of k-points may change the gradient by up to a quarter, or by 0.04 × 10²¹ V/m² where it is small."]}, "run_times": {"this_property": ["r²SCAN single point with electric field gradients (12 atoms, 864 k-points): 10 s on 16 vCPUs (AMD EPYC).", "r²SCAN single point with electric field gradients (12 atoms, 392 k-points): 24 s on 4 vCPUs (AMD EPYC).", "r²SCAN single point (12 atoms, 392 k-points): 33 s on 4 vCPUs (AMD EPYC).", "Together these used 6.5 vCPU-minutes."]}}